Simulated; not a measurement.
{"formula": "C8H20NiO8", "space_group": "P-1", "property": "electric field gradients and quadrupole couplings", "method": {"name": "r²SCAN+rVV10", "program": "our DFT code", "known_error": "In our tests on 74 crystals, none a known magnet or with a U, 83 quadrupole couplings lay typically 10% from the measured ones, but small ones can be far off, and in four salts with nearly degenerate d orbitals Fe's Mössbauer splittings were mostly 1.6 to 3 times too large."}, "notes": ["The gradients are for atoms at rest. Vzz is the tensor's principal value of largest size. A coupling is the size of eQVzz/h, for the isotope's tabulated quadrupole moment Q (Stone, IAEA, INDC(NDS)-0833, 2021). A site's number counts its element's sites in the structure's order.", "The gradient at Ni is less sure than the known error says. In our repeats of gradients over 0.3 × 10²¹ V/m² that passed our other checks, our DFT code's and VASP's sizes differed by over a quarter at 17 of 48 sites of Ni and 12 of 44 of Ir, against 4% of all others.", "The gradients are those of the magnetic state, whose order, uneven filling of the orbitals or slight distortion can give a site a gradient or an asymmetry that the structure's symmetry forbids. Where it makes a site's atoms differ, the largest is given. An NQR line leaves out the hyperfine field of that order, which would split it.", "Our tests had no ²H. Where water or a CH₃, NH₃ or NH₄ group turns, a measured coupling is an average, and can be far smaller.", "The remaining notes are on the crystal's structure and ground state.", "Without a U, the gap in r²SCAN+rVV10 of a compound with moments on an open d shell can be several times too narrow.", "r²SCAN+rVV10 can choose the wrong magnetic order, or give one to a crystal that really has none."], "caution": "Some of these results are doubtful; see the notes after them.", "values": {"sites": {"Ni": {"Vzz_1e21_V_per_m2": -1.43, "asymmetry": 0.72, "isotope": "61Ni", "quadrupole_coupling_size_MHz": 5.59, "highest_NQR_line_MHz": 3.02}, "H1": {"Vzz_1e21_V_per_m2": 2.75, "asymmetry": 0.02, "isotope": "2H", "quadrupole_coupling_size_MHz": 0.19, "highest_NQR_line_MHz": 0.144}, "H2": {"Vzz_1e21_V_per_m2": 3.24, "asymmetry": 0.12, "isotope": "2H", "quadrupole_coupling_size_MHz": 0.224, "highest_NQR_line_MHz": 0.175}, "H3": {"Vzz_1e21_V_per_m2": 2.7, "asymmetry": 0.03, "isotope": "2H", "quadrupole_coupling_size_MHz": 0.187, "highest_NQR_line_MHz": 0.141}, "H4": {"Vzz_1e21_V_per_m2": 2.63, "asymmetry": 0.12, "isotope": "2H", "quadrupole_coupling_size_MHz": 0.182, "highest_NQR_line_MHz": 0.142}, "H5": {"Vzz_1e21_V_per_m2": 2.71, "asymmetry": 0.03, "isotope": "2H", "quadrupole_coupling_size_MHz": 0.187, "highest_NQR_line_MHz": 0.142}, "H6": {"Vzz_1e21_V_per_m2": 3.45, "asymmetry": 0.1, "isotope": "2H", "quadrupole_coupling_size_MHz": 0.238, "highest_NQR_line_MHz": 0.185}, "H7": {"Vzz_1e21_V_per_m2": 2.74, "asymmetry": 0.03, "isotope": "2H", "quadrupole_coupling_size_MHz": 0.189, "highest_NQR_line_MHz": 0.143}, "H8": {"Vzz_1e21_V_per_m2": 2.69, "asymmetry": 0.02, "isotope": "2H", "quadrupole_coupling_size_MHz": 0.186, "highest_NQR_line_MHz": 0.14}, "H9": {"Vzz_1e21_V_per_m2": 3.71, "asymmetry": 0.09, "isotope": "2H", "quadrupole_coupling_size_MHz": 0.256, "highest_NQR_line_MHz": 0.198}, "H10": {"Vzz_1e21_V_per_m2": 2.71, "asymmetry": 0.05, "isotope": "2H", "quadrupole_coupling_size_MHz": 0.187, "highest_NQR_line_MHz": 0.143}, "C1": {"Vzz_1e21_V_per_m2": 4.23, "asymmetry": 0.54}, "C2": {"Vzz_1e21_V_per_m2": 0.76, "asymmetry": 0.91}, "C3": {"Vzz_1e21_V_per_m2": 0.63, "asymmetry": 0.99}, "C4": {"Vzz_1e21_V_per_m2": -0.34, "asymmetry": 0.42}, "O1": {"Vzz_1e21_V_per_m2": -12.1, "asymmetry": 0.57, "Vzz_axis": "at 89° to its shortest bond (to C)", "isotope": "17O", "quadrupole_coupling_size_MHz": 7.48, "highest_NQR_line_MHz": 2.13}, "O2": {"Vzz_1e21_V_per_m2": -12.8, "asymmetry": 0.77, "Vzz_axis": "at 82° to the line to its nearest atom, an H", "isotope": "17O", "quadrupole_coupling_size_MHz": 7.95, "highest_NQR_line_MHz": 2.18}, "O3": {"Vzz_1e21_V_per_m2": -10.9, "asymmetry": 0.95, "Vzz_axis": "at 87° to its shortest bond (to C)", "isotope": "17O", "quadrupole_coupling_size_MHz": 6.77, "highest_NQR_line_MHz": 1.8}, "O4": {"Vzz_1e21_V_per_m2": -11.1, "asymmetry": 0.94, "Vzz_axis": "at 82° to the line to its nearest atom, an H", "isotope": "17O", "quadrupole_coupling_size_MHz": 6.9, "highest_NQR_line_MHz": 1.84}}}, "structure": {"cell": {"a": 4.779, "b": 6.197, "c": 10.317, "alpha": 74.31, "beta": 85.83, "gamma": 77.16}, "sites": [["Ni", "1a", 0, 0, 0], ["H", "2i", 0.0761, 0.513, 0.3861], ["H", "2i", 0.177, 0.3263, 0.8189], ["H", "2i", 0.2259, 0.0945, 0.4013], ["H", "2i", 0.2543, 0.6479, 0.951], ["H", "2i", 0.2936, 0.6944, 0.5438], ["H", "2i", 0.4217, 0.0994, 0.8351], ["H", "2i", 0.3636, 0.5663, 0.2755], ["H", "2i", 0.4127, 0.2726, 0.5673], ["H", "2i", 0.4955, 0.7558, 0.9858], ["H", "2i", 0.4706, 0.8599, 0.6989], ["C", "2i", 0.1338, 0.2437, 0.1977], ["C", "2i", 0.2965, 0.4391, 0.3608], ["C", "2i", 0.3073, 0.2201, 0.3189], ["C", "2i", 0.4903, 0.3922, 0.4805], ["O", "2i", 0.0961, 0.6096, 0.8272], ["O", "2i", 0.2138, 0.159, 0.8325], ["O", "2i", 0.2312, 0.103, 0.1255], ["O", "2i", 0.3161, 0.7112, 0.0212]], "relaxed_in": "r²SCAN+rVV10", "starting_structure": "a measured one from the Crystallography Open Database"}, "ground_state": {"method": "r²SCAN+rVV10", "program": "our DFT code", "energy_above_hull_meV_per_atom": 55, "magnetic_order": "antiferromagnetic"}, "notes_on_the_results": {"notes": ["By Löwdin's projections, O1's p orbital along the axis of Vzz holds 1.80 electrons, and the two across it 1.51 each on average; O2's p orbital along the axis of Vzz holds 1.93 electrons, and the two across it 1.58 each on average; O4's p orbital along the axis of Vzz holds 1.90 electrons, and the two across it 1.59 each on average. These counts move charge from anions to cations, so they compare only between sites with like neighbours, and to about 0.03 electron. In our tests such counts followed large changes of a gradient, but not always those of about 10%.", "Where the asymmetry is near 1, Vzz's sign and axis say little.", "The remaining notes are on the crystal's structure and ground state.", "Its volume ends 7% smaller than in the measured structure from which it began. The calculation leaves out thermal and zero-point expansion."]}, "run_times": {"this_property": ["Our DFT code, r²SCAN+rVV10 single point with electric field gradients (74 atoms, 84 k-points, spin-polarised): 69 s on 16 vCPUs (AMD EPYC).", "Our DFT code, r²SCAN+rVV10 single point (74 atoms, 84 k-points, spin-polarised): 95 s on 16 vCPUs (AMD EPYC).", "Together these used 44 vCPU-minutes."]}}